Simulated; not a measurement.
{"formula": "C6H8CdI2N4", "space_group": "C2/c", "property": "electric field gradients and quadrupole couplings", "method": {"name": "r²SCAN+rVV10", "program": "dft", "known_error": "In our tests on 74 crystals, 83 quadrupole couplings of various elements lay typically 10% from the measured ones, and within 25% four times in five, though small ones can be far off."}, "notes": ["The gradients are for atoms at rest. Vzz is the tensor's principal value of largest size. A coupling is the size of eQVzz/h, for the isotope's tabulated quadrupole moment Q (Stone, IAEA, INDC(NDS)-0833, 2021). A site's number counts its element's sites in the structure's order.", "Spin–orbit coupling is left out, which can move the gradients at and beside I. In our tests it moved some heavy elements' by next to nothing, and Bi's in Bi₂Se₃ by over half.", "Our tests had no ²H, and no ¹⁴N in a molecule. Where water or a CH₃, NH₃ or NH₄ group turns, a measured coupling is an average, and can be far smaller.", "The remaining notes are on the crystal's structure and ground state.", "The gap in r²SCAN+rVV10 is typically 20 to 30% too narrow, by our tests."], "caution": "Some of these results are doubtful; see the notes after them.", "structure": {"cell": {"a": 18.394, "b": 4.194, "c": 14.692, "beta": 94.44}, "sites": [["Cd", "4e", 0, 0.0557, 0.25], ["C", "8f", 0.1711, 0.1839, 0.1931], ["C", "8f", 0.1759, 0.0485, 0.559], ["C", "8f", 0.2169, 0.1331, 0.1227], ["N", "8f", 0.1066, 0.0433, 0.1739], ["N", "8f", 0.1108, 0.0958, 0.5922], ["H", "8f", 0.0677, 0.2232, 0.5643], ["H", "8f", 0.181, 0.3159, 0.2559], ["H", "8f", 0.1872, 0.1455, 0.4937], ["H", "8f", 0.2278, 0.2851, 0.8811], ["I", "8f", 0.0621, 0.4514, 0.8792]], "relaxed_in": "r²SCAN+rVV10", "starting_structure": "a measured one from the Crystallography Open Database"}, "values": {"sites": {"Cd": {"Vzz_1e21_V_per_m2": -8.9, "asymmetry": 0.06}, "C1": {"Vzz_1e21_V_per_m2": -2.22, "asymmetry": 0.7}, "C2": {"Vzz_1e21_V_per_m2": -2.52, "asymmetry": 0.16}, "C3": {"Vzz_1e21_V_per_m2": 1.45, "asymmetry": 0.39}, "N1": {"Vzz_1e21_V_per_m2": 7.42, "asymmetry": 0.67, "isotope": "14N", "quadrupole_coupling_size_MHz": 3.67, "highest_NQR_line_MHz": 3.36}, "N2": {"Vzz_1e21_V_per_m2": -6.17, "asymmetry": 0.87, "isotope": "14N", "quadrupole_coupling_size_MHz": 3.05, "highest_NQR_line_MHz": 2.95}, "H1": {"Vzz_1e21_V_per_m2": 3.32, "asymmetry": 0.16, "isotope": "2H", "quadrupole_coupling_size_MHz": 0.23, "highest_NQR_line_MHz": 0.181}, "H2": {"Vzz_1e21_V_per_m2": 2.91, "asymmetry": 0.07, "isotope": "2H", "quadrupole_coupling_size_MHz": 0.201, "highest_NQR_line_MHz": 0.154}, "H3": {"Vzz_1e21_V_per_m2": 2.94, "asymmetry": 0.07, "isotope": "2H", "quadrupole_coupling_size_MHz": 0.203, "highest_NQR_line_MHz": 0.156}, "H4": {"Vzz_1e21_V_per_m2": 2.96, "asymmetry": 0.06, "isotope": "2H", "quadrupole_coupling_size_MHz": 0.204, "highest_NQR_line_MHz": 0.156}, "I": {"Vzz_1e21_V_per_m2": -17.9, "asymmetry": 0.06, "Vzz_axis": "at 28° to the line to its nearest atom, an H", "isotope": "127I", "quadrupole_coupling_size_MHz": 298, "highest_NQR_line_MHz": 89.4}}}, "ground_state": {"method": "r²SCAN+rVV10", "program": "dft", "energy_above_hull_meV_per_atom": 221, "magnetic_order": "none"}, "notes_on_the_results": {"notes": ["Among the atoms of I, Vzz lies along 2 different directions.", "By Löwdin's projections, I's p orbital along the axis of Vzz holds 1.93 electrons, and the two across it 1.85 each on average. These counts move charge from anions to cations, so they compare only between sites with like neighbours, and to about 0.03 electron. In our tests an imbalance of under 0.2 electron followed the gradient poorly.", "Where the asymmetry is near 1, Vzz's sign and axis say little."]}, "run_times": {"this_property": ["r²SCAN+rVV10 single point with electric field gradients (42 atoms, 80 k-points): 28 s on 16 vCPUs (AMD EPYC).", "r²SCAN+rVV10 single point (42 atoms, 80 k-points): 32 s on 16 vCPUs (AMD EPYC).", "Together these used 16 vCPU-minutes."]}}